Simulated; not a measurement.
{"formula": "RbSrTaS4", "space_group": "P2_1/m", "property": "refractive index and optical absorption", "method": {"name": "r²SCAN+rVV10 by independent particles, moved to HSE06's gap, without excitons, local fields, phonons or spin–orbit coupling", "program": "dft", "known_error": "In our tests on 54 crystals with direct gaps over 1.2 eV, it missed the refractive index measured below the gap by 3% on average, while Abbe numbers were about a quarter too high, and absorption near the edge was often only half the measured."}, "notes": ["The onsets share the error of HSE06's gap. In our tests on 150 semiconductors to which it gave 1 to 4 eV, HSE06 missed the measured gap by 0.3 eV on average, and was up to about 1 eV too narrow in ionic ones.", "The remaining notes are on the crystal's structure and ground state.", "The gap in r²SCAN+rVV10 is typically 20 to 30% too narrow, by our tests."], "structure": {"cell": {"a": 6.967, "b": 6.883, "c": 8.99, "beta": 107.9}, "sites": [["Rb", "2e", 0.2214, 0.25, 0.4338], ["Sr", "2e", 0.2697, 0.25, 0.9486], ["Ta", "2e", 0.7129, 0.25, 0.8144], ["S", "2e", 0.9048, 0.25, 0.0684], ["S", "2e", 0.9105, 0.25, 0.6554], ["S", "4f", 0.5008, 0.0073, 0.2284]], "relaxed_in": "r²SCAN+rVV10", "starting_structure": "a calculated one from the Alexandria database"}, "values": {"refractive_index_at_long_wavelengths": 2.13, "electronic_permittivity": 4.52, "refractive_index_at_589_nm": 2.23, "refractive_index_at_589_nm_by_polarisation": {"nearly perpendicular to the ab plane": 2.19, "along b": 2.23, "at 4° from a": 2.27}, "birefringence_at_long_wavelengths": 0.06, "birefringence_at_589_nm": 0.073, "abbe_number": 14, "onset_of_direct_absorption_at_1_per_μm_eV": 3.74, "onset_above_band_gap_eV": 0.29, "onset_of_direct_absorption_at_10_per_μm_eV": 3.9, "direct_absorption_at_589_nm_per_μm": 0, "efficiency_of_an_ideal_solar_cell_0.5_μm_thick_by_direct_absorption_percent": 0.5}, "ground_state": {"method": "r²SCAN+rVV10", "program": "dft", "energy_above_hull_meV_per_atom": 0, "magnetic_order": "none"}, "notes_on_the_results": {"notes": ["Every transition is moved up by 0.62 eV, which makes the least direct gap 3.47 eV, as in HSE06. That is also its band gap, to within 0.02 eV.", "The transition across r²SCAN+rVV10's least direct gap, at Γ, is forbidden or nearly so: its Kane energy 2|p|²/m is under 0.01 eV. The first transition at that point whose mean Kane energy is 1 eV or more lies 0.46 eV higher.", "Some polarisation reaches 1 per μm at 3.72 eV, and at 3.95 eV all of them do, a spread of 0.23 eV. The first polarisation lies along b and the last at 31° from a, 90° apart.", "Up to 10 eV, the mean ε₂, smoothed by 0.1 eV, has peaks of 6.5 at 4.6 eV, 5.9 at 5.4 eV and 5.0 at 7.6 eV."]}, "run_times": {"this_property": ["HSE06 single point with band energies (14 atoms, 24 k-points, bands at 6 k-points): 20 s on 16 vCPUs (AMD EPYC).", "r²SCAN+rVV10 single point with independent-particle optics (14 atoms, 48 k-points, 149 bands, k·p interpolation between the k-points): 2.0 min on 4 vCPUs (Intel Xeon).", "r²SCAN+rVV10 single point with independent-particle optics (14 atoms, 48 k-points, 1 k-point for the optics, 51 empty bands): 58 s on 4 vCPUs (Intel Xeon).", "Together these used 17 vCPU-minutes."]}}